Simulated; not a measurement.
{"formula": "AlF3", "space_group": "R-3c", "property": "doping limits", "method": {"name": "r²SCAN supercells of the charged native defects, at one k-point, corrected for their size, and set against HSE06's band edges, with the energies of some that come near setting a limit from a larger supercell of 152 atoms", "program": "VASP 6.6.1, with our DFT code for the band edges and the permittivity, and pydefect 0.10.1 for the correction", "known_error": "Where two crystals' limits differed by 0.75 eV or more, the one with the lower value had reached the higher measured carrier density in 26 of 26 p-type pairs, mostly against three oxides, and 36 of 47 n-type ones, and in wide gaps the limits can be too hopeful by 0.7 eV or more."}, "notes": ["The limits are from vacancies of Al and F; interstitial Al and F; the antisites F on Al and Al on F. Net charges are in brackets, with any spin. With its electrons paired, each is taken at its usual charges, or, if it has none, at growing charges of both signs, up to one that is too great for it, and beyond 4 only as far as its ions' full charges lead. Unpaired electrons are tried where one of those states has a level for them. A listed state needn't be the defect's stable one anywhere in the gap, and at a high charge may include carriers that the host traps beside it. The supercell has 64 atoms, and its images lie 9.8 Å apart. There, at one mean-value k-point, away from Γ, VASP relaxed 45 defect structures with PBEsol, and then, with r²SCAN, each defect's best at each charge that it held. A relaxation stops, often at its first step in the second functional, once it is predicted to gain under 4 meV more in the first or 8 meV in the second, and that gain is counted. One that runs out of steps may have up to 50 meV left. The size correction (after Kumagai and Oba) uses a static permittivity of 4.7 to 4.9 by axis.", "A limit is the Fermi level at which the first of these native defects costs nothing, and says nothing of whether a dopant dissolves or is shallow. The growth may be as rich in F as the element is at 0 K, and isn't limited by the hot gas.", "The remaining notes are on the crystal's structure and ground state.", "The gap of a halide in r²SCAN is typically 25 to 35% too narrow, by our tests."], "caution": "Some of these results are doubtful; see the notes after them.", "values": {"host_band_gap_eV": 10.51, "p_type_limit_above_valence_band_eV": 0.07, "n_type_limit_below_conduction_band_eV": null, "growth_for_these_limits": "the best for each doping", "are_only_lower_bounds": true}, "structure": {"cell": {"a": 4.884, "c": 12.482}, "sites": [["Al", "6b", 0, 0, 0], ["F", "18e", 0.4136, 0, 0.25]], "relaxed_in": "r²SCAN", "starting_structure": "a measured one from the Crystallography Open Database"}, "ground_state": {"method": "r²SCAN", "program": "our DFT code", "energy_above_hull_meV_per_atom": 0, "magnetic_order": "none"}, "notes_on_the_results": {"notes": ["Aligned by the mean electrostatic potential, HSE06's valence-band top lies 1.17 eV below r²SCAN's, and its conduction-band bottom 0.26 eV above r²SCAN's, whose gap is 9.08 eV with the supercell's settings. The chemical potentials are bounded by the crystal's competing phases, calculated in our DFT code with r²SCAN at 0 K. Any lower form of its own formula is ignored.", "With r²SCAN, VASP also relaxed the defects that come within 0.2 eV of setting the p-type limit in a larger supercell, of 152 atoms whose images lie 12.5 Å apart, and corrected them likewise. That changed their energies by −0.10 eV for the F vacancy (+). The results include those changes, while the structures and the other defects' energies are the first cell's. The first cell alone gave a p-type limit of −0.03 eV. In our tests, doubling the cell once more moved such defects' pinning levels by 0.03 eV on average, either way, and by 0.16 at most.", "p-type limit: 0.07 eV, counted from the valence-band top into the gap. With the Fermi level there, the F vacancy (+) costs nothing. This is in the growth that favours p-type doping most, with chemical potentials, counted from the elements at 0 K, of −15.48 eV for Al and 0.00 eV for F, in equilibrium with F₂.", "In that growth, with the Fermi level at the valence-band top, the formation energies, in the order in which the donors would pin it, are −0.07 eV for the F vacancy (+), 1.49 eV for interstitial Al (3+), 0.56 eV for interstitial F (+), 3.51 eV for Al on F (4+), 2.49 eV for F on Al (2+, spin 1), 8.10 eV for Al on F (3+, spin 1/2), 3.26 eV for F on Al (+, spin 3/2), 7.83 eV for interstitial Al (2+, spin 1/2), 12.40 eV for Al on F (2+) and 19.44 eV for Al on F (+, spin 1/2). Around the F vacancy (+), its 2 nearest Al (at first 1.80 Å away) move about 0.25 Å outwards.", "n-type limit: not settled, since a calculation gave no energy for the F vacancy (−), which might pin first. The structures that did settle put it at −0.16 eV or more, counted from the conduction-band bottom into the gap. Only with the Fermi level at that value would the Al vacancy (3−) cost nothing. This is with chemical potentials, counted from the elements at 0 K, of 0.00 eV for Al and −5.16 eV for F, in equilibrium with elemental Al.", "In that growth, with the Fermi level at the conduction-band bottom, the formation energies, in the order in which the acceptors would pin it, are 0.47 eV for the Al vacancy (3−), 0.78 eV for interstitial F (−), 5.91 eV for Al on F (4−), 5.44 eV for Al on F (3−, spin 1/2), 3.91 eV for Al on F (2−), 8.58 eV for F on Al (4−), 6.77 eV for F on Al (3−, spin 1/2), 5.57 eV for the Al vacancy (2−, spin 1/2), 5.28 eV for Al on F (−, spin 1/2), 11.42 eV for F on Al (2−) and 17.51 eV for F on Al (−, spin 1/2). Where a defect costs more at a greater charge, by these energies it never takes that charge with the Fermi level in the gap. For a lower form of F on Al (4−) there is only a rough estimate from PBEsol, by which it would pin the Fermi level later. Around the Al vacancy (3−), its 6 nearest F (at first 1.80 Å away) move about 0.2 Å outwards.", "HSE06 often falls short in a gap this wide. DD-RSH-CAM, a hybrid whose exact exchange follows the crystal's screening in r²SCAN, puts the band edges 15.5 eV apart, by our DFT code and without spin–orbit coupling. With its edges in place of HSE06's, the same defects would give a p-type limit of 3.74 eV. That can't be trusted across so large a difference, but the limits from HSE06 are probably too hopeful.", "F on Al (4+) and F on Al (3+) are left out, since each doesn't hold that charge here, and takes electrons from the valence band or from distant atoms. Whether a defect holds a charge was tested only in PBEsol or r²SCAN, so a state that is left out might be held with the Fermi level between r²SCAN's band edge and HSE06's. The p-type limit lies beyond r²SCAN's own band edge, so such a state could pin the Fermi level sooner.", "A self-trapped hole in the perfect crystal, which isn't counted here, costs nothing with the Fermi level 1.62 eV above the valence-band top, so by this method it pins the Fermi level there first."]}, "run_times": {"this_property": ["Our DFT code, r²SCAN single point (8 atoms, 5×5×5 k-mesh): 4 s on 4 vCPUs (AMD EPYC).", "Our DFT code, HSE06 single point with band energies (8 atoms, 4×4×4 k-mesh, bands at 1 k-point): 8 s on 16 vCPUs (AMD EPYC).", "Our DFT code, r²SCAN single point with band energies (8 atoms, 6×6×6 k-mesh, bands at 4 k-points): 4 s on 4 vCPUs (AMD EPYC).", "Our DFT code, r²SCAN DFPT Γ-point phonons, permittivity and Born charges with their ground state (8 atoms, 5×5×5 k-mesh, 5×5×5 k-mesh for the density and further k-points of its own for the field's response): 8 s on 16 vCPUs (AMD EPYC).", "pydefect, finite-size charge corrections, 69 runs: 2 to 3 s each on 4 vCPUs, summing to 2.5 min.", "Our DFT code, r²SCAN DFPT permittivity and Born charges with their ground state (8 atoms, 5×5×5 k-mesh, 5×5×5 k-mesh for the density and further k-points of its own for the field's response): 6 s on 4 vCPUs (AMD EPYC).", "Our DFT code, RPA@r²SCAN dielectric matrix at one q-point with its ground state (8 atoms, 9 k-points, 772 empty bands, 150 eV screening cutoff): 7 s on 4 vCPUs (AMD EPYC).", "Our DFT code, DD-RSH-CAM single point (8 atoms, 4×4×4 k-mesh): 6 s on 16 vCPUs (AMD EPYC).", "Our DFT code, DD-RSH-CAM's screened stand-in single point with band energies (8 atoms, 4×4×4 k-mesh, bands at 1 k-point): 11 s on 16 vCPUs (AMD EPYC).", "Its runs, timed or not, include those on the perfect crystal, and any on an element, but not those behind its hull of competing phases."]}}